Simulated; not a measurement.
{"formula": "Na4US5", "space_group": "I4/m", "property": "orbital make-up of the electronic states", "method": {"name": "r²SCAN, with Löwdin's projections of the states", "program": "our DFT code", "known_error": "In our tests on 61 crystals, our DFT code and VASP agreed within 0.05 eV on a centre and 1 point on a share nine times in ten, but another choice of orbitals often changes a share by 10 to 60% of itself, and typically moves a centre by 0.1 eV, or by 0.3 for an early metal's d and 0.7 for a metal's p."}, "notes": ["Our DFT code projects the states on free atoms' orbitals, made orthogonal by Löwdin's method, and our own script averages over energy, so counts and shares are approximate.", "A shell's centre is the mean energy of the middle 80% of its filled states, over all its element's atoms, and its marks are the means around their 10% and 90% points. Its count includes its share of the bonds, so a formally empty shell has one too.", "Energies are from the valence-band top, and states are counted down to −12 eV, or −17 for U 6d and S 3p. A shell may have gaps between its marks, so its centre is a mean and needn't be a level. Weight in a distant band can pull a mark far out, and the centre too.", "In reality the 5f states of U are much changed by spin–orbit coupling and by correlation, which are left out, so their figures are only a rough guide.", "The shares of the highest filled and the lowest empty state are means over any states that are degenerate with them. Those within 0.3 eV can differ, since a flatter band nearby can outweigh that state.", "The rest of the states lies in shells that aren't named, such as most elements' outer s, or in no orbital, as between the atoms. Most metals' empty p shells aren't projected on, so their neighbours' counts and shares take in part of that weight.", "The d shell of U is wide enough to take in part of the neighbours' states, so its weight in the filled states can be too high.", "The remaining notes are on the crystal's structure and ground state.", "With spin–orbit coupling a gap in r²SCAN is usually too narrow, so it needn't be nearer the real one than the gap without."], "values": {"filled_shells": {"U 6d": {"electrons_per_atom": 2.9, "centre_eV": null, "lower_mark_eV": null, "upper_mark_eV": -1.6}, "U 5f": {"electrons_per_atom": 2.8, "centre_eV": -1.08, "lower_mark_eV": -1.9, "upper_mark_eV": -0.7}, "S 3p": {"electrons_per_atom": 4.7, "centre_eV": -1.47, "lower_mark_eV": -2.7, "upper_mark_eV": -0.3}}, "shares_within_0.3_eV_of_the_valence_band_top_percent": {"S 3p": 97, "U 5f": 1, "the rest": 1}, "shares_within_0.3_eV_of_the_conduction_band_bottom_percent": {"U 5f": 94, "S 3p": 5, "the rest": 1}, "shares_of_the_highest_filled_state_percent": {"S 3p": 98, "U 5f": 1, "the rest": 1}, "shares_of_the_lowest_empty_state_percent": {"U 5f": 99}}, "structure": {"cell": {"a": 8.969, "c": 5.518}, "sites": [["Na", "8h", 0.1988, 0.4006, 0], ["U", "2a", 0, 0, 0], ["S", "2b", 0, 0, 0.5], ["S", "8h", 0.0836, 0.7326, 0]], "relaxed_in": "r²SCAN", "starting_structure": "a calculated one from the Open Quantum Materials Database"}, "ground_state": {"method": "r²SCAN", "program": "our DFT code", "energy_above_hull_meV_per_atom": 31, "magnetic_order": "none"}, "notes_on_the_results": {"notes": ["Part of U 6d lies far down, among the s bands, which pull its lower mark down to −11.4 eV, and can pull its centre too, which comes out at −4.08 eV, so neither is given as a value.", "The remaining notes are on the crystal's structure and ground state.", "At its size, the gap in r²SCAN is typically 20 to 40% too narrow, by our tests, and can be under half the real one."]}, "run_times": {"this_property": ["Our DFT code, r²SCAN single point with density of states (10 atoms, 6×6×6 k-mesh, 12×12×12 k-mesh for the density of states): 17 s on 16 vCPUs (Intel Xeon)."]}}